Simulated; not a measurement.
{"formula": "K3Re2NCl10", "space_group": "I4/mmm", "property": "altermagnetism and spin splitting", "method": {"name": "r²SCAN+rVV10", "program": "dft", "known_error": "Its classing of a given order agreed with a second analysis for all 137 antiferromagnets in our tests, so it is as sure as the calculated order and structure."}, "notes": ["In the calculated order, spins are parallel out to 3.59 Å, and opposed in all of the Re–Re pairs at 6.91 Å and in half at 7.04 Å. The real crystal's pattern can be another.", "The values leave out spin–orbit coupling.", "The remaining notes are on the crystal's structure and ground state.", "Without a U, the gap in r²SCAN+rVV10 of a compound with moments on an open d shell can be several times too narrow.", "With spin–orbit coupling a gap in r²SCAN+rVV10 is usually too narrow, so it needn't be nearer the real one than the gap without.", "The magnetic orders were compared without spin–orbit coupling, which is strong on Re, and can change which is lowest.", "r²SCAN+rVV10 can choose the wrong magnetic order, or give one to a crystal that really has none."], "caution": "The crystal's structure or ground state is in some doubt; see the notes after the results.", "values": {"is_altermagnet": false, "largest_spin_moment_within_a_sphere_μB": 0.78}, "structure": {"cell": {"a": 6.912, "c": 17.307}, "sites": [["K", "2a", 0, 0, 0], ["K", "4d", 0, 0.5, 0.25], ["Re", "4e", 0, 0, 0.3964], ["N", "2b", 0, 0, 0.5], ["Cl", "4e", 0, 0, 0.2546], ["Cl", "16m", 0.2402, 0.2402, 0.3872]], "relaxed_in": "r²SCAN+rVV10", "starting_structure": "a calculated one, made by putting other elements into a structure from the Materials Project or the Crystallography Open Database and relaxing it with the learned potential PET-OMat"}, "ground_state": {"method": "r²SCAN+rVV10", "program": "dft", "energy_above_hull_meV_per_atom": 2, "magnetic_order": "antiferromagnetic"}, "notes_on_the_results": {"notes": ["It isn't an altermagnet, since a translation takes one spin's atoms to the other's, which makes the two spins' bands the same at every k-point. None of the orders that were searched is one.", "The remaining notes are on the crystal's structure and ground state.", "The ground state's band edges weren't searched for again with spin–orbit coupling, so its gap with that may be too wide."]}}